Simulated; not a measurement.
{"formula": "YBiCu2O2Se2", "space_group": "P4mm", "property": "electronic permittivity and Born charges", "method": {"name": "HSE06 perturbation theory, with the ions held, on the structure from r²SCAN", "program": "dft", "known_error": "In our tests of HSE06 on 19 crystals without moments, the electronic permittivity was typically 2% from the measured one, and at worst 35% too low."}, "notes": ["The indices and the reflectance, at normal incidence, hold well below the gap and above the vibrations, and the polarisability is by Clausius and Mossotti's relation. A single permittivity is a mean over directions, and the single index and the reflectance follow from the mean electronic permittivity. The principal indices are listed lowest first, and the birefringence is their spread.", "Tensors have x along a and y in the plane of a and b, and a Born tensor is that of the atom at its site's listed position, with a row for each direction of the field. An element's sites are numbered in the structure's order.", "The structure's stability wasn't tested in HSE06.", "The remaining notes are on the crystal's structure and ground state.", "r²SCAN binds monovalent Cu in oxides too weakly against divalent Cu and the metal, by about 0.1 eV for each Cu atom in our test against measurement. So it makes Cu₂O unstable against CuO and Cu, though the real one is stable.", "The ground state's two gaps alone don't show whether spin–orbit coupling has inverted the bands.", "r²SCAN puts Cu's and Ag's filled d levels too high, so such a compound's gap is typically 0.6 to 1.1 eV too narrow, and can close.", "With spin–orbit coupling a gap in r²SCAN is usually too narrow, unless the bands are inverted, so it needn't be nearer the real one than the gap without."], "caution": "Some of these results are doubtful; see the notes after them.", "values": {"electronic_permittivity": 8.42, "refractive_index": 2.9, "principal_refractive_indices": [2.784, 2.958, 2.958], "birefringence": 0.174, "reflectance_below_the_gap": 0.237, "electronic_polarisability_Å3_per_formula_unit": 22.9, "electronic_permittivity_tensor": [[8.75, 0, 0], [0, 8.75, 0], [0, 0, 7.75]], "born_charges_e": [{"site": "Y", "mean": 4.62, "tensor": [[4.34, 0, 0], [0, 4.34, 0], [0, 0, 5.19]]}, {"site": "Bi", "mean": 5.58, "tensor": [[5.99, 0, 0], [0, 5.99, 0], [0, 0, 4.75]]}, {"site": "Cu", "mean": 0.99, "tensor": [[1.12, 0, 0], [0, 1.0, 0], [0, 0, 0.86]]}, {"site": "O", "mean": -3.49, "tensor": [[-2.7, 0, 0], [0, -4.17, 0], [0, 0, -3.59]]}, {"site": "Se1", "mean": -2.68, "tensor": [[-2.87, 0, 0], [0, -2.87, 0], [0, 0, -2.31]]}, {"site": "Se2", "mean": -2.53, "tensor": [[-2.71, 0, 0], [0, -2.71, 0], [0, 0, -2.17]]}]}, "structure": {"cell": {"a": 3.89, "c": 8.886}, "sites": [["Y", "1a", 0, 0, 0], ["Bi", "1b", 0.5, 0.5, 0.2677], ["Cu", "2c", 0.5, 0, 0.6434], ["O", "2c", 0.5, 0, 0.13], ["Se", "1a", 0, 0, 0.47], ["Se", "1b", 0.5, 0.5, 0.8236]], "relaxed_in": "r²SCAN", "starting_structure": "a calculated one from the Open Quantum Materials Database"}, "ground_state": {"method": "r²SCAN", "program": "dft", "energy_above_hull_meV_per_atom": 60, "magnetic_order": "none"}, "notes_on_the_results": {"notes": ["Those differ slightly, which adds to the error of any difference between the runs, and can by itself fail a check.", "The field's first k-mesh was too coarse, so HSE06's response is from a finer one.", "Where the gap without exact exchange is narrow or closed, as it is here, HSE06's electronic permittivity can be far off. In our test on PbS, as HSE06 relaxed it, it was 24% too low.", "Spin–orbit coupling may invert the bands, and these values, which leave it out, could then be far off."]}, "run_times": {"this_property": ["HSE06 single point (8 atoms, 64 k-points): 11 s on 16 vCPUs (AMD EPYC).", "HSE06 DFPT permittivity and Born charges with their ground state (8 atoms, 64 k-points): 4.7 min on 16 vCPUs (Intel Xeon).", "r²SCAN DFPT permittivity and Born charges with their ground state (8 atoms, 64 k-points): 2.7 min on 4 vCPUs (Intel Xeon).", "r²SCAN DFPT permittivity and Born charges with their ground state (8 atoms, 192 k-points, 605-point k-mesh for the density and further k-points of its own for the field's response): 29 s on 16 vCPUs (Intel Xeon).", "HSE06 DFPT permittivity and Born charges with their ground state (8 atoms, 324 k-points, further k-points of its own for the field's response): 3.2 min on 32 vCPUs (Intel Xeon).", "Together these used 3.3 vCPU-hours."]}}